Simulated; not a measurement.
{"material": "Ni₅Ga₃ on Ge(111)", "family": "metallic compounds on silicon and germanium", "design": {"semiconductor": "Ge", "face": "(111)", "contact": "Ni5Ga3"}, "name": "Ni₅Ga₃ on Ge(111)", "semiconductor": "Ge", "semiconductor_face": "(111)", "contact": "Ni5Ga3", "contact_structure": "relaxed from COD 1523251", "contact_space_group": "Cmmm", "spin": "none, so any magnetic order is left out", "terminating_element": null, "segregated_element": null, "method": "Periodic cells of alternating semiconductor and contact, each with two interfaces and its own orientation of the contact, which takes the strain. The learned potential PET-MAD chose each cell's endings and arrangement. Our DFT code then relaxed all but the semiconductor's middle in r²SCAN (PAW, 480 eV). A barrier joins r²SCAN's Fermi level to the bulk's HSE06 band edges through the electrostatic potential in that middle, with spin–orbit coupling in the valence edge. It and the interface energy are means of the cell's two interfaces. The interface energy is against the bulk semiconductor and the strained contact, whose strain energy is the learned potential's, at the chemical potentials given, which are in the middle of any range that is left free, and against the pure element for any added atoms. That with no reservoir has each cell at the potentials that favour it least, of those that the two crystals allow. A relaxation has settled once its forces are under 0.12 eV/Å and the next step promises under 0.03 eV, or once they are under 0.35 eV/Å and two steps have gained under 0.03 eV.", "check_against_measurements": {"summary": "This method failed its comparison with measurements on such contacts. Against published barriers of 12 compound contacts on Si and Ge, half of them sputtered nitrides and most with one reading, it was 0.30 eV off (root mean square). The difference between two contacts was 0.36 eV off, which is worse than the 0.26 eV of predicting none, and had the right sign in only 7 of 18 pairs that differ by 0.2 eV or more. Three of the nitrides, including the worst miss, had an amorphous layer at the interface, which the calculation lacks, but it fails without them too. SiGe and interface energies are unchecked. So these values are this method's, and aren't known to be a real contact's.", "properties": {}}, "known_limit": "In the comparison with measurements, six of the seven contacts on Ge whose electron barriers were calculated under 0.35 eV measure 0.49 to 0.60 eV. So a low calculated electron barrier on Ge, or a high one for holes, is probably not a real contact's.", "notes": ["every interface is clean and at 0 K; the search lets the outer 3 to 4 Å of each crystal mix, which for a reactive metal can take up most or all of the contact, as that may be only 11 Å thick", "the search is short and can miss the lowest arrangement, and the barriers have no image lowering or band bending", "the k-mesh is shifted to leave out the zone's centre, so states at a band's very edge aren't sampled; a negative barrier means that the Fermi level lies in the band, and its size is rough", "VASP supplied the band edges' small steps from the k-mesh to the true extrema, and the spin–orbit shift"], "caution": "Some of these results are doubtful; see the notes after them.", "electron_barrier_eV": 0.66, "hole_barrier_eV": -0.01, "hse06_band_gap_eV": 0.65, "interface_energy_J_per_m2": 0.69, "interface_energy_with_no_reservoir_J_per_m2": 0.89, "values_are": "means over the cells", "cells_without_a_result": 0, "barrier_standard_error_eV": 0.1, "barrier_standard_error_is": "from these cells' scatter", "chemical_potentials_against_the_elements_eV": {"Ge": 0.0, "Ni": -0.29, "Ga": -0.48}, "cells": [{"contact_face": "(110)", "contact_strains_percent": [0.3, -6.0], "area_angstrom2": 69.7, "formula": "Ga36Ge72Ni68", "electron_barrier_eV": 0.56, "hole_barrier_eV": 0.09, "interface_energy_J_per_m2": 0.62, "k_mesh": [4, 4, 1], "largest_force_eV_per_angstrom": 0.036, "relaxation_settled": true, "thickest_mixed_layer_angstrom": 0.0, "contact_atoms": 104, "contact_atoms_over_3.6_angstrom_from_the_semiconductors": 72, "structure_from_the_learned_potential": {"lattice_angstrom": [[0.0, 6.951, 0.0], [-10.033, -3.476, 0.0], [-0.908, 0.045, 40.111]], "species": ["Ga", "Ga", "Ga", "Ga", "Ni", "Ni", "Ni", "Ni", "Ni", "Ni", "Ni", "Ni", "Ga", "Ga", "Ga", "Ga", "Ni", "Ni", "Ni", "Ni", "Ni", "Ni", "Ni", "Ni", "Ge", "Ge", "Ge", "Ge", "Ge", "Ge", "Ge", "Ge", "Ge", "Ge", "Ge", "Ge", "Ge", "Ge", "Ge", "Ge", "Ge", "Ge", "Ge", "Ge", "Ge", "Ge", "Ge", "Ge", "Ge", "Ge", "Ge", "Ge", "Ge", "Ge", "Ge", "Ge", "Ge", "Ge", "Ge", "Ge", "Ge", "Ge", "Ge", "Ge", "Ge", "Ge", "Ge", "Ge", "Ge", "Ge", "Ge", "Ge", "Ge", "Ge", "Ge", "Ge", "Ge", "Ge", "Ge", "Ge", "Ge", "Ge", "Ge", "Ge", "Ge", "Ge", "Ge", "Ge", "Ge", "Ge", "Ge", "Ge", "Ge", "Ge", "Ge", "Ge", "Ni", "Ni", "Ni", "Ni", "Ni", "Ni", "Ni", "Ni", "Ga", "Ga", "Ga", "Ga", "Ni", "Ni", "Ni", "Ni", "Ni", "Ni", "Ni", "Ni", "Ga", "Ga", "Ga", "Ga", "Ni", "Ni", "Ni", "Ni", "Ga", "Ga", "Ga", "Ga", "Ni", "Ni", "Ni", "Ni", "Ni", "Ni", "Ni", "Ni", "Ga", "Ga", "Ga", "Ga", "Ni", "Ni", "Ni", "Ni", "Ga", "Ga", "Ga", "Ga", "Ni", "Ni", "Ni", "Ni", "Ni", "Ni", "Ni", "Ni", "Ga", "Ga", "Ga", "Ga", "Ni", "Ni", "Ni", "Ni", "Ni", "Ni", "Ni", "Ni", "Ga", "Ga", "Ga", "Ga", "Ni", "Ni", "Ni", "Ni"], "cartesian_positions_angstrom": [[-10.024, 1.704, -14.921], [-10.023, -1.745, -14.919], [-5.011, -1.688, -14.913], [-5.012, 1.648, -14.915], [-2.482, 1.641, -14.907], [-2.483, 5.27, -14.907], [-7.489, -1.711, -14.9], [-7.49, 1.671, -14.899], [-3.963, 3.454, -13.834], [-9.024, 3.454, -13.76], [-8.903, -0.02, -13.74], [-3.906, -0.02, -13.642], [-1.542, 3.456, -13.64], [-6.504, 3.455, -13.634], [-1.432, -0.02, -13.278], [-6.593, -0.019, -13.235], [-5.229, -1.746, -12.327], [-5.23, 1.707, -12.327], [-2.726, 1.741, -12.276], [-2.725, 5.171, -12.274], [-0.183, 4.962, -12.25], [-0.182, 1.953, -12.242], [-7.786, -1.995, -12.212], [-7.787, 1.96, -12.201], [-4.008, 3.454, -11.388], [-3.951, -0.021, -11.204], [-9.489, 3.453, -11.197], [-8.541, -0.023, -11.186], [-1.479, 3.46, -10.922], [-6.496, 3.464, -10.909], [-4.012, 0.004, -8.706], [-9.991, 3.47, -8.706], [-8.073, -0.006, -8.692], [-1.936, 3.472, -8.521], [-6.078, 3.476, -8.508], [-4.006, 4.645, -7.819], [-1.985, 1.12, -7.817], [-6.039, 1.119, -7.817], [-8.074, -2.282, -7.756], [-9.988, 1.2, -7.755], [-8.027, -2.317, -5.325], [-4.013, 4.634, -5.325], [-6.02, 1.158, -5.325], [0.0, 4.634, -5.325], [-2.007, 1.158, -5.325], [-6.02, -1.158, -4.506], [-2.007, 5.793, -4.506], [-4.013, 2.317, -4.506], [-8.027, 2.317, -4.506], [0.0, 2.317, -4.506], [-6.02, -1.158, -2.048], [-2.007, 5.793, -2.048], [-4.013, 2.317, -2.048], [-8.027, 2.317, -2.048], [0.0, 2.317, -2.048], [-4.013, 0.0, -1.229], [0.0, 6.951, -1.229], [-2.007, 3.476, -1.229], [-6.02, 3.476, -1.229], [-8.027, 0.0, -1.229], [-4.013, 0.0, 1.229], [0.0, 6.951, 1.229], [-2.007, 3.476, 1.229], [-6.02, 3.476, 1.229], [-8.027, 0.0, 1.229], [-2.007, 1.158, 2.048], [-8.027, -2.317, 2.048], [0.0, 4.634, 2.048], [-4.013, 4.634, 2.048], [-6.02, 1.158, 2.048], [-2.007, 1.158, 4.506], [-8.027, -2.317, 4.506], [0.0, 4.634, 4.506], [-4.013, 4.634, 4.506], [-6.02, 1.158, 4.506], [0.0, 2.317, 5.325], [-6.02, -1.158, 5.325], [-8.027, 2.317, 5.325], [-2.007, 5.793, 5.325], [-4.013, 2.317, 5.325], [-1.964, 5.761, 7.756], [-0.051, 2.278, 7.754], [-3.999, 2.359, 7.815], [-8.051, 2.358, 7.816], [-6.034, -1.168, 7.819], [-3.962, 0.002, 8.503], [-8.104, 0.006, 8.52], [-1.967, 3.484, 8.691], [-0.046, 0.007, 8.705], [-6.025, 3.473, 8.705], [-3.548, 0.019, 10.903], [-8.566, 0.023, 10.919], [-1.5, 3.506, 11.185], [-0.552, 0.031, 11.193], [-6.088, 3.506, 11.202], [-6.036, 0.032, 11.386], [-2.254, 1.521, 12.201], [-2.255, 5.483, 12.207], [-9.859, 1.534, 12.241], [-9.859, -1.48, 12.25], [-7.316, -1.687, 12.27], [-7.318, 1.743, 12.277], [-4.812, 1.778, 12.324], [-4.814, 5.229, 12.324], [-3.449, 3.504, 13.232], [-8.61, 3.504, 13.277], [-3.54, 0.028, 13.632], [-8.499, 0.028, 13.639], [-6.136, 3.502, 13.64], [-1.138, 3.503, 13.737], [-1.019, 0.027, 13.762], [-6.08, 0.028, 13.832], [-2.554, 1.813, 14.897], [-2.555, 5.194, 14.899], [-7.561, 1.842, 14.907], [-7.561, -1.787, 14.906], [-5.031, 5.171, 14.91], [-5.03, 1.836, 14.912], [-10.051, 1.752, 14.916], [-10.051, -1.697, 14.918], [-8.985, 0.027, 16.14], [-3.97, 3.503, 16.175], [-9.029, 3.502, 16.121], [-4.013, 0.027, 16.104], [-1.526, 3.503, 16.349], [-6.548, 3.503, 16.368], [-1.551, 0.028, 16.316], [-6.554, 0.028, 16.324], [-0.249, 5.24, 17.49], [-5.264, -1.706, 17.494], [-0.25, 1.765, 17.49], [-5.264, 1.76, 17.494], [-2.754, 5.25, 17.488], [-7.774, -1.711, 17.489], [-2.754, 1.755, 17.488], [-7.774, 1.765, 17.489], [-8.992, 0.027, 18.643], [-3.973, 3.502, 18.648], [-8.993, 3.502, 18.631], [-3.974, 0.027, 18.633], [-1.525, 3.502, 18.858], [-6.54, 3.502, 18.866], [-1.52, 0.026, 18.849], [-6.54, 0.026, 18.85], [-0.459, 5.242, 20.054], [-5.475, -1.711, 20.054], [-0.458, 1.762, 20.054], [-5.475, 1.764, 20.054], [-2.966, 5.244, 20.054], [-7.986, -1.715, 20.055], [-2.966, 1.76, 20.054], [-7.986, 1.768, 20.055], [-9.426, 0.026, 21.251], [-4.411, 3.501, 21.258], [-9.431, 3.501, 21.259], [-4.411, 0.026, 21.243], [-1.96, 3.502, 21.466], [-6.978, 3.502, 21.476], [-1.959, 0.026, 21.478], [-6.979, 0.026, 21.461], [-0.67, 5.238, 22.617], [-5.689, -1.717, 22.614], [-0.67, 1.764, 22.617], [-5.689, 1.768, 22.614], [-3.179, 5.239, 22.621], [-8.198, -1.722, 22.622], [-3.179, 1.763, 22.621], [-8.198, 1.772, 22.622], [-9.426, 0.025, 23.759], [-4.398, 3.501, 23.785], [-9.401, 3.501, 23.792], [-4.404, 0.025, 23.741], [-1.966, 3.5, 23.97], [-6.939, 3.501, 24.005], [-1.923, 0.025, 23.987], [-6.981, 0.024, 23.933]]}, "structure_relaxed_in_r2scan": {"lattice_angstrom": [[0.0, 6.951, 0.0], [-10.033, -3.476, 0.0], [-0.92, 0.039, 40.137]], "species": ["Ga", "Ga", "Ga", "Ga", "Ni", "Ni", "Ni", "Ni", "Ni", "Ni", "Ni", "Ni", "Ga", "Ga", "Ga", "Ga", "Ni", "Ni", "Ni", "Ni", "Ni", "Ni", "Ni", "Ni", "Ge", "Ge", "Ge", "Ge", "Ge", "Ge", "Ge", "Ge", "Ge", "Ge", "Ge", "Ge", "Ge", "Ge", "Ge", "Ge", "Ge", "Ge", "Ge", "Ge", "Ge", "Ge", "Ge", "Ge", "Ge", "Ge", "Ge", "Ge", "Ge", "Ge", "Ge", "Ge", "Ge", "Ge", "Ge", "Ge", "Ge", "Ge", "Ge", "Ge", "Ge", "Ge", "Ge", "Ge", "Ge", "Ge", "Ge", "Ge", "Ge", "Ge", "Ge", "Ge", "Ge", "Ge", "Ge", "Ge", "Ge", "Ge", "Ge", "Ge", "Ge", "Ge", "Ge", "Ge", "Ge", "Ge", "Ge", "Ge", "Ge", "Ge", "Ge", "Ge", "Ni", "Ni", "Ni", "Ni", "Ni", "Ni", "Ni", "Ni", "Ga", "Ga", "Ga", "Ga", "Ni", "Ni", "Ni", "Ni", "Ni", "Ni", "Ni", "Ni", "Ga", "Ga", "Ga", "Ga", "Ni", "Ni", "Ni", "Ni", "Ga", "Ga", "Ga", "Ga", "Ni", "Ni", "Ni", "Ni", "Ni", "Ni", "Ni", "Ni", "Ga", "Ga", "Ga", "Ga", "Ni", "Ni", "Ni", "Ni", "Ga", "Ga", "Ga", "Ga", "Ni", "Ni", "Ni", "Ni", "Ni", "Ni", "Ni", "Ni", "Ga", "Ga", "Ga", "Ga", "Ni", "Ni", "Ni", "Ni", "Ni", "Ni", "Ni", "Ni", "Ga", "Ga", "Ga", "Ga", "Ni", "Ni", "Ni", "Ni"], "cartesian_positions_angstrom": [[-10.031, 1.701, -14.909], [-10.028, -1.736, -14.904], [-5.022, -1.655, -14.904], [-5.025, 1.618, -14.906], [-2.477, 1.632, -14.923], [-2.477, 5.286, -14.923], [-7.491, -1.705, -14.909], [-7.488, 1.671, -14.905], [-3.983, 3.457, -13.889], [-9.03, 3.456, -13.764], [-8.91, -0.015, -13.738], [-3.885, -0.016, -13.637], [-1.57, 3.458, -13.633], [-6.504, 3.459, -13.63], [-1.412, -0.016, -13.275], [-6.617, -0.018, -13.221], [-5.213, -1.709, -12.317], [-5.219, 1.673, -12.321], [-2.723, 1.71, -12.276], [-2.726, 5.207, -12.277], [-0.179, 4.948, -12.233], [-0.176, 1.975, -12.219], [-7.782, -2.008, -12.199], [-7.782, 1.986, -12.18], [-4.0, 3.453, -11.451], [-3.955, -0.015, -11.159], [-9.514, 3.459, -11.183], [-8.505, -0.015, -11.158], [-1.492, 3.468, -10.902], [-6.458, 3.478, -10.891], [-4.026, 0.014, -8.673], [-9.998, 3.473, -8.695], [-8.081, 0.001, -8.673], [-1.948, 3.485, -8.501], [-6.071, 3.485, -8.486], [-4.009, 4.647, -7.81], [-1.987, 1.129, -7.819], [-6.05, 1.129, -7.813], [-8.072, -2.286, -7.759], [-9.997, 1.196, -7.752], [-8.027, -2.317, -5.325], [-4.013, 4.634, -5.325], [-6.02, 1.158, -5.325], [0.0, 4.634, -5.325], [-2.007, 1.158, -5.325], [-6.02, -1.158, -4.506], [-2.007, 5.793, -4.506], [-4.013, 2.317, -4.506], [-8.027, 2.317, -4.506], [0.0, 2.317, -4.506], [-6.02, -1.158, -2.048], [-2.007, 5.793, -2.048], [-4.013, 2.317, -2.048], [-8.027, 2.317, -2.048], [0.0, 2.317, -2.048], [-4.013, 0.0, -1.229], [0.0, 6.951, -1.229], [-2.007, 3.476, -1.229], [-6.02, 3.476, -1.229], [-8.027, 0.0, -1.229], [-4.013, 0.0, 1.229], [0.0, 6.951, 1.229], [-2.007, 3.476, 1.229], [-6.02, 3.476, 1.229], [-8.027, 0.0, 1.229], [-2.007, 1.158, 2.048], [-8.027, -2.317, 2.048], [0.0, 4.634, 2.048], [-4.013, 4.634, 2.048], [-6.02, 1.158, 2.048], [-2.007, 1.158, 4.506], [-8.027, -2.317, 4.506], [0.0, 4.634, 4.506], [-4.013, 4.634, 4.506], [-6.02, 1.158, 4.506], [0.0, 2.317, 5.325], [-6.02, -1.158, 5.325], [-8.027, 2.317, 5.325], [-2.007, 5.793, 5.325], [-4.013, 2.317, 5.325], [-1.964, 5.766, 7.757], [-0.04, 2.283, 7.75], [-3.986, 2.35, 7.812], [-8.049, 2.35, 7.818], [-6.027, -1.169, 7.808], [-3.966, -0.006, 8.482], [-8.089, -0.005, 8.498], [-1.955, 3.479, 8.67], [-0.038, 0.007, 8.692], [-6.01, 3.465, 8.67], [-3.579, 0.005, 10.887], [-8.547, 0.015, 10.897], [-1.531, 3.499, 11.152], [-0.525, 0.025, 11.178], [-6.084, 3.499, 11.154], [-6.039, 0.032, 11.442], [-2.257, 1.499, 12.173], [-2.256, 5.491, 12.194], [-9.862, 1.51, 12.213], [-9.86, -1.464, 12.228], [-7.311, -1.722, 12.27], [-7.315, 1.774, 12.27], [-4.818, 1.811, 12.314], [-4.825, 5.195, 12.309], [-3.423, 3.503, 13.214], [-8.625, 3.501, 13.268], [-3.534, 0.026, 13.622], [-8.467, 0.027, 13.625], [-6.152, 3.501, 13.629], [-1.129, 3.5, 13.73], [-1.008, 0.028, 13.756], [-6.054, 0.028, 13.879], [-2.549, 1.813, 14.895], [-2.546, 5.191, 14.899], [-7.56, 1.852, 14.913], [-7.56, -1.8, 14.913], [-5.015, 5.141, 14.894], [-5.012, 1.866, 14.896], [-10.042, 1.746, 14.894], [-10.039, -1.692, 14.899], [-8.978, 0.032, 16.139], [-3.958, 3.507, 16.201], [-9.037, 3.502, 16.125], [-4.033, 0.028, 16.085], [-1.527, 3.5, 16.334], [-6.553, 3.501, 16.371], [-1.562, 0.027, 16.304], [-6.555, 0.027, 16.323], [-0.253, 5.239, 17.486], [-5.267, -1.706, 17.497], [-0.253, 1.766, 17.486], [-5.265, 1.761, 17.5], [-2.751, 5.256, 17.494], [-7.776, -1.713, 17.495], [-2.754, 1.748, 17.492], [-7.772, 1.765, 17.499], [-8.996, 0.026, 18.638], [-3.976, 3.503, 18.651], [-8.995, 3.501, 18.632], [-3.972, 0.025, 18.627], [-1.539, 3.498, 18.84], [-6.545, 3.502, 18.868], [-1.513, 0.026, 18.856], [-6.546, 0.024, 18.852], [-0.462, 5.228, 20.06], [-5.477, -1.713, 20.062], [-0.459, 1.774, 20.063], [-5.477, 1.763, 20.062], [-2.964, 5.24, 20.06], [-7.99, -1.715, 20.063], [-2.966, 1.761, 20.06], [-7.989, 1.765, 20.063], [-9.416, 0.027, 21.283], [-4.409, 3.502, 21.271], [-9.441, 3.5, 21.267], [-4.409, 0.024, 21.256], [-1.959, 3.499, 21.486], [-6.982, 3.501, 21.497], [-1.959, 0.025, 21.491], [-6.978, 0.023, 21.472], [-0.669, 5.236, 22.637], [-5.688, -1.72, 22.627], [-0.668, 1.762, 22.637], [-5.69, 1.765, 22.624], [-3.178, 5.238, 22.629], [-8.204, -1.731, 22.63], [-3.183, 1.761, 22.625], [-8.201, 1.777, 22.632], [-9.428, 0.025, 23.79], [-4.4, 3.499, 23.803], [-9.394, 3.498, 23.821], [-4.402, 0.024, 23.753], [-1.977, 3.493, 23.987], [-6.922, 3.497, 24.041], [-1.918, 0.023, 23.999], [-6.997, 0.018, 23.922]]}}, {"contact_face": "(001)", "contact_strains_percent": [0.1, -6.6], "area_angstrom2": 69.7, "formula": "Ga33Ge80Ni51", "electron_barrier_eV": 0.77, "hole_barrier_eV": -0.11, "interface_energy_J_per_m2": 0.77, "k_mesh": [4, 4, 1], "largest_force_eV_per_angstrom": 0.029, "relaxation_settled": true, "thickest_mixed_layer_angstrom": 0.0, "contact_atoms": 84, "contact_atoms_over_3.6_angstrom_from_the_semiconductors": 60, "structure_from_the_learned_potential": {"lattice_angstrom": [[0.0, 6.951, 0.0], [-10.033, -3.476, 0.0], [3.331, -1.246, 40.082]], "species": ["Ga", "Ga", "Ga", "Ni", "Ni", "Ni", "Ni", "Ni", "Ni", "Ni", "Ni", "Ni", "Ga", "Ga", "Ni", "Ni", "Ni", "Ni", "Ni", "Ni", "Ga", "Ga", "Ga", "Ga", "Ge", "Ge", "Ge", "Ge", "Ge", "Ge", "Ge", "Ge", "Ge", "Ge", "Ge", "Ge", "Ge", "Ge", "Ge", "Ge", "Ge", "Ge", "Ge", "Ge", "Ge", "Ge", "Ge", "Ge", "Ge", "Ge", "Ge", "Ge", "Ge", "Ge", "Ge", "Ge", "Ge", "Ge", "Ge", "Ge", "Ge", "Ge", "Ge", "Ge", "Ge", "Ge", "Ge", "Ge", "Ge", "Ge", "Ge", "Ge", "Ge", "Ge", "Ge", "Ge", "Ge", "Ge", "Ge", "Ge", "Ge", "Ge", "Ge", "Ge", "Ge", "Ge", "Ge", "Ge", "Ge", "Ge", "Ge", "Ge", "Ge", "Ge", "Ge", "Ge", "Ge", "Ge", "Ge", "Ge", "Ge", "Ge", "Ge", "Ge", "Ga", "Ga", "Ga", "Ni", "Ga", "Ni", "Ni", "Ni", "Ni", "Ni", "Ga", "Ga", "Ni", "Ni", "Ni", "Ni", "Ni", "Ni", "Ni", "Ni", "Ni", "Ga", "Ga", "Ga", "Ni", "Ni", "Ni", "Ga", "Ga", "Ga", "Ga", "Ga", "Ga", "Ni", "Ni", "Ni", "Ni", "Ni", "Ni", "Ni", "Ni", "Ni", "Ga", "Ga", "Ga", "Ni", "Ni", "Ni", "Ni", "Ni", "Ni", "Ga", "Ga", "Ga", "Ga", "Ga", "Ga", "Ni", "Ni", "Ni"], "cartesian_positions_angstrom": [[-8.014, 2.359, -16.281], [-1.346, 2.358, -16.227], [-4.651, -1.118, -16.226], [-8.015, -1.114, -16.243], [-2.998, 4.091, -16.228], [-3.001, 0.615, -16.227], [-6.345, 0.616, -16.236], [-9.686, 0.616, -16.235], [-9.692, -2.853, -16.233], [-6.34, 4.098, -16.232], [-1.301, 5.831, -16.193], [-4.697, 2.356, -16.192], [-8.014, -2.56, -14.339], [-8.016, 0.334, -14.322], [-3.149, 5.822, -14.304], [-2.847, 2.35, -14.306], [-9.343, 2.368, -14.314], [-6.688, 2.364, -14.312], [-9.95, -1.118, -14.298], [-6.082, -1.114, -14.299], [-4.689, 3.88, -14.294], [-1.291, 4.316, -14.297], [-1.311, 0.404, -14.297], [-4.7, 0.84, -14.297], [-8.018, 2.253, -12.133], [-2.126, 5.778, -12.023], [-3.88, 2.303, -12.025], [-6.035, -1.13, -11.969], [-10.001, -1.129, -11.97], [-5.985, 3.451, -11.207], [-0.018, 6.926, -11.208], [-1.956, 3.489, -11.038], [-4.048, 0.014, -11.037], [-8.018, 0.0, -11.031], [-6.018, 3.464, -8.693], [-10.024, 3.464, -8.693], [-8.021, 0.01, -8.589], [-4.01, 0.011, -8.587], [-1.999, 3.487, -8.588], [-8.022, -2.332, -7.81], [-1.981, 1.154, -7.791], [-4.028, 4.63, -7.791], [-6.015, 1.176, -7.777], [-10.028, 1.176, -7.777], [-8.027, -2.317, -5.325], [-4.013, 4.634, -5.325], [-6.02, 1.158, -5.325], [0.0, 4.634, -5.325], [-2.007, 1.158, -5.325], [-6.02, -1.158, -4.506], [-2.007, 5.793, -4.506], [-4.013, 2.317, -4.506], [-8.027, 2.317, -4.506], [0.0, 2.317, -4.506], [-6.02, -1.158, -2.048], [-2.007, 5.793, -2.048], [-4.013, 2.317, -2.048], [-8.027, 2.317, -2.048], [0.0, 2.317, -2.048], [-4.013, 0.0, -1.229], [0.0, 6.951, -1.229], [-2.007, 3.476, -1.229], [-6.02, 3.476, -1.229], [-8.027, 0.0, -1.229], [-4.013, 0.0, 1.229], [0.0, 6.951, 1.229], [-2.007, 3.476, 1.229], [-6.02, 3.476, 1.229], [-8.027, 0.0, 1.229], [-2.007, 1.158, 2.048], [-8.027, -2.317, 2.048], [0.0, 4.634, 2.048], [-4.013, 4.634, 2.048], [-6.02, 1.158, 2.048], [-2.007, 1.158, 4.506], [-8.027, -2.317, 4.506], [0.0, 4.634, 4.506], [-4.013, 4.634, 4.506], [-6.02, 1.158, 4.506], [0.0, 2.317, 5.325], [-6.02, -1.158, 5.325], [-8.027, 2.317, 5.325], [-2.007, 5.793, 5.325], [-4.013, 2.317, 5.325], [-6.025, -1.176, 7.777], [-10.038, -1.175, 7.777], [-1.991, 5.797, 7.79], [-4.038, 2.321, 7.791], [-8.032, 2.332, 7.81], [-4.02, -0.012, 8.587], [-2.011, 3.464, 8.588], [-8.032, -0.01, 8.59], [-6.029, 3.487, 8.69], [-10.036, 3.487, 8.691], [-8.036, -0.002, 11.033], [-4.065, -0.015, 11.036], [-1.976, 3.461, 11.039], [-6.006, 3.498, 11.204], [-0.036, 0.022, 11.205], [-6.052, 1.127, 11.968], [-10.02, 1.126, 11.97], [-3.902, 4.645, 12.024], [-2.144, 1.17, 12.023], [-8.039, -2.257, 12.129], [-4.699, 3.063, 14.294], [-1.324, -0.411, 14.295], [-1.306, 2.626, 14.3], [-6.094, 1.108, 14.294], [-4.716, -0.849, 14.301], [-9.966, 1.109, 14.296], [-6.704, 4.577, 14.309], [-9.357, -2.374, 14.309], [-2.86, 4.595, 14.3], [-3.163, 1.121, 14.302], [-8.029, -0.341, 14.321], [-8.03, 2.55, 14.338], [-1.314, 1.108, 16.194], [-4.71, 4.584, 16.193], [-6.357, 2.846, 16.23], [-9.703, 2.843, 16.231], [-6.357, -0.626, 16.233], [-9.703, -0.623, 16.235], [-3.018, -0.622, 16.226], [-3.008, 2.851, 16.226], [-8.029, 1.104, 16.244], [-4.666, 1.113, 16.225], [-1.361, 4.588, 16.225], [-8.03, -2.364, 16.278], [-6.165, 1.112, 18.13], [-9.521, -2.365, 18.151], [-2.826, 4.589, 18.133], [-4.682, -0.854, 18.126], [-8.03, 2.623, 18.143], [-1.342, 2.622, 18.128], [-4.68, 3.076, 18.126], [-8.029, -0.403, 18.148], [-1.342, -0.4, 18.128], [-3.197, 1.112, 18.132], [-6.539, 4.586, 18.149], [-9.896, 1.112, 18.133], [-6.358, 2.849, 20.04], [-9.705, -0.626, 20.045], [-3.01, -0.627, 20.036], [-6.357, -0.627, 20.041], [-9.704, 2.847, 20.045], [-3.009, 2.849, 20.037], [-4.683, 1.112, 20.033], [-8.029, -2.365, 20.049], [-1.339, 4.587, 20.041], [-8.031, 1.111, 20.046], [-1.34, 1.111, 20.042], [-4.682, 4.586, 20.036], [-6.175, 1.112, 21.933], [-9.517, -2.366, 21.95], [-2.818, 4.586, 21.949], [-4.683, -0.851, 21.934], [-8.033, 2.622, 21.955], [-1.337, 2.622, 21.954], [-4.682, 3.075, 21.938], [-8.031, -0.4, 21.956], [-1.337, -0.4, 21.955], [-3.193, 1.112, 21.931], [-6.549, 4.586, 21.951], [-9.888, 1.11, 21.95]]}, "structure_relaxed_in_r2scan": {"lattice_angstrom": [[0.0, 6.951, 0.0], [-10.033, -3.476, 0.0], [3.323, -1.233, 40.084]], "species": ["Ga", "Ga", "Ga", "Ni", "Ni", "Ni", "Ni", "Ni", "Ni", "Ni", "Ni", "Ni", "Ga", "Ga", "Ni", "Ni", "Ni", "Ni", "Ni", "Ni", "Ga", "Ga", "Ga", "Ga", "Ge", "Ge", "Ge", "Ge", "Ge", "Ge", "Ge", "Ge", "Ge", "Ge", "Ge", "Ge", "Ge", "Ge", "Ge", "Ge", "Ge", "Ge", "Ge", "Ge", "Ge", "Ge", "Ge", "Ge", "Ge", "Ge", "Ge", "Ge", "Ge", "Ge", "Ge", "Ge", "Ge", "Ge", "Ge", "Ge", "Ge", "Ge", "Ge", "Ge", "Ge", "Ge", "Ge", "Ge", "Ge", "Ge", "Ge", "Ge", "Ge", "Ge", "Ge", "Ge", "Ge", "Ge", "Ge", "Ge", "Ge", "Ge", "Ge", "Ge", "Ge", "Ge", "Ge", "Ge", "Ge", "Ge", "Ge", "Ge", "Ge", "Ge", "Ge", "Ge", "Ge", "Ge", "Ge", "Ge", "Ge", "Ge", "Ge", "Ge", "Ga", "Ga", "Ga", "Ni", "Ga", "Ni", "Ni", "Ni", "Ni", "Ni", "Ga", "Ga", "Ni", "Ni", "Ni", "Ni", "Ni", "Ni", "Ni", "Ni", "Ni", "Ga", "Ga", "Ga", "Ni", "Ni", "Ni", "Ga", "Ga", "Ga", "Ga", "Ga", "Ga", "Ni", "Ni", "Ni", "Ni", "Ni", "Ni", "Ni", "Ni", "Ni", "Ga", "Ga", "Ga", "Ni", "Ni", "Ni", "Ni", "Ni", "Ni", "Ga", "Ga", "Ga", "Ga", "Ga", "Ga", "Ni", "Ni", "Ni"], "cartesian_positions_angstrom": [[-8.015, 2.347, -16.27], [-1.342, 2.346, -16.21], [-4.653, -1.13, -16.206], [-8.018, -1.119, -16.224], [-2.994, 4.081, -16.234], [-3.001, 0.607, -16.229], [-6.346, 0.608, -16.231], [-9.687, 0.607, -16.232], [-9.684, -2.86, -16.218], [-6.344, 4.091, -16.217], [-1.297, 5.826, -16.183], [-4.7, 2.35, -16.182], [-8.012, -2.566, -14.298], [-8.025, 0.325, -14.279], [-3.106, 5.802, -14.328], [-2.888, 2.346, -14.325], [-9.344, 2.36, -14.306], [-6.69, 2.351, -14.306], [-9.944, -1.13, -14.285], [-6.097, -1.115, -14.29], [-4.69, 3.89, -14.268], [-1.286, 4.286, -14.273], [-1.323, 0.413, -14.268], [-4.695, 0.812, -14.275], [-8.03, 2.285, -12.112], [-2.145, 5.805, -12.016], [-3.882, 2.332, -12.019], [-6.06, -1.123, -11.954], [-9.997, -1.127, -11.952], [-5.986, 3.46, -11.169], [-0.037, 6.934, -11.165], [-1.947, 3.499, -11.024], [-4.075, 0.025, -11.024], [-8.027, 0.017, -11.013], [-6.017, 3.469, -8.663], [-10.035, 3.468, -8.661], [-8.026, 0.022, -8.573], [-4.022, 0.024, -8.575], [-1.997, 3.499, -8.576], [-8.025, -2.328, -7.814], [-1.993, 1.161, -7.794], [-4.024, 4.636, -7.794], [-6.021, 1.176, -7.772], [-10.029, 1.176, -7.771], [-8.027, -2.317, -5.325], [-4.013, 4.634, -5.325], [-6.02, 1.158, -5.325], [0.0, 4.634, -5.325], [-2.007, 1.158, -5.325], [-6.02, -1.158, -4.506], [-2.007, 5.793, -4.506], [-4.013, 2.317, -4.506], [-8.027, 2.317, -4.506], [0.0, 2.317, -4.506], [-6.02, -1.158, -2.048], [-2.007, 5.793, -2.048], [-4.013, 2.317, -2.048], [-8.027, 2.317, -2.048], [0.0, 2.317, -2.048], [-4.013, 0.0, -1.229], [0.0, 6.951, -1.229], [-2.007, 3.476, -1.229], [-6.02, 3.476, -1.229], [-8.027, 0.0, -1.229], [-4.013, 0.0, 1.229], [0.0, 6.951, 1.229], [-2.007, 3.476, 1.229], [-6.02, 3.476, 1.229], [-8.027, 0.0, 1.229], [-2.007, 1.158, 2.048], [-8.027, -2.317, 2.048], [0.0, 4.634, 2.048], [-4.013, 4.634, 2.048], [-6.02, 1.158, 2.048], [-2.007, 1.158, 4.506], [-8.027, -2.317, 4.506], [0.0, 4.634, 4.506], [-4.013, 4.634, 4.506], [-6.02, 1.158, 4.506], [0.0, 2.317, 5.325], [-6.02, -1.158, 5.325], [-8.027, 2.317, 5.325], [-2.007, 5.793, 5.325], [-4.013, 2.317, 5.325], [-6.025, -1.177, 7.771], [-10.032, -1.178, 7.772], [-1.996, 5.789, 7.794], [-4.027, 2.313, 7.794], [-8.029, 2.326, 7.814], [-4.023, -0.026, 8.576], [-1.998, 3.45, 8.576], [-8.028, -0.024, 8.573], [-6.019, 3.481, 8.662], [-10.037, 3.48, 8.664], [-8.026, -0.022, 11.014], [-4.072, -0.027, 11.025], [-1.945, 3.447, 11.025], [-5.983, 3.489, 11.166], [-0.035, 0.011, 11.169], [-6.055, 1.122, 11.952], [-9.993, 1.119, 11.954], [-3.875, 4.617, 12.017], [-2.137, 1.14, 12.018], [-8.023, -2.291, 12.112], [-4.689, 3.052, 14.268], [-1.322, -0.424, 14.268], [-1.314, 2.652, 14.275], [-6.101, 1.118, 14.285], [-4.724, -0.821, 14.272], [-9.95, 1.106, 14.289], [-6.701, 4.581, 14.304], [-9.354, -2.363, 14.306], [-2.905, 4.613, 14.328], [-3.123, 1.121, 14.324], [-8.02, -0.336, 14.279], [-8.032, 2.555, 14.297], [-1.31, 1.114, 16.182], [-4.713, 4.588, 16.183], [-6.36, 2.849, 16.217], [-9.699, 2.848, 16.217], [-6.356, -0.62, 16.231], [-9.699, -0.619, 16.23], [-3.018, -0.616, 16.234], [-3.008, 2.857, 16.229], [-8.025, 1.107, 16.224], [-4.668, 1.119, 16.209], [-1.358, 4.594, 16.207], [-8.029, -2.358, 16.269], [-6.156, 1.116, 18.134], [-9.509, -2.366, 18.155], [-2.813, 4.59, 18.129], [-4.684, -0.86, 18.117], [-8.031, 2.613, 18.128], [-1.339, 2.615, 18.116], [-4.684, 3.09, 18.113], [-8.034, -0.386, 18.138], [-1.342, -0.384, 18.117], [-3.21, 1.118, 18.136], [-6.549, 4.591, 18.154], [-9.91, 1.12, 18.131], [-6.359, 2.852, 20.042], [-9.707, -0.622, 20.045], [-3.011, -0.624, 20.038], [-6.36, -0.624, 20.042], [-9.706, 2.852, 20.047], [-3.013, 2.852, 20.036], [-4.687, 1.115, 20.035], [-8.031, -2.362, 20.048], [-1.343, 4.59, 20.042], [-8.037, 1.116, 20.05], [-1.343, 1.115, 20.042], [-4.681, 4.589, 20.033], [-6.17, 1.114, 21.929], [-9.509, -2.364, 21.947], [-2.809, 4.585, 21.952], [-4.685, -0.86, 21.946], [-8.035, 2.615, 21.97], [-1.343, 2.614, 21.967], [-4.688, 3.093, 21.955], [-8.036, -0.386, 21.967], [-1.347, -0.385, 21.968], [-3.21, 1.121, 21.928], [-6.563, 4.59, 21.949], [-9.906, 1.116, 21.954]]}}], "notes_on_the_results": {"notes": ["at hole barriers under 0.02 eV the Fermi level is inside r²SCAN's own valence band, whose holes may hold the barrier up", "the search could add or remove atoms at the chemical potentials given, as if from a reservoir, and the interface energy includes what that gained; had the two crystals been their only source, with pure elements left over, the same cells would give 0.89 J/m², or less if those elements reacted in turn"]}, "run_times": ["structure search with the learned potential PET-MAD, 4 runs (159 to 223 atoms): 1,103 to 1,673 s each on 16 vCPUs (AMD EPYC).", "r²SCAN relaxation in our DFT code, 2 runs (164 to 176 atoms): 200 to 228 s each on 16 vCPUs (AMD EPYC).", "r²SCAN single point in our DFT code (176 atoms): 531 s on 60 vCPUs (AMD EPYC).", "r²SCAN single point in our DFT code (164 atoms): 296 s on 60 vCPUs (AMD EPYC)."]}